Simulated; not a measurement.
{"formula": "C20H12Ag2O4", "space_group": "C2/c", "property": "relaxed structure and formation energy", "method": {"name": "r²SCAN+rVV10", "program": "dft", "known_error": "On molecular and organic crystals with hydrogen in our tests, none with a Hubbard U, it put 14 formation energies 0.1 eV per atom below their measured enthalpies, and made volumes 5% too small, on average. Its competing phases and elements may have used any of our builds. Put on one zero, their energies agreed within 0.13 meV per atom in nine of ten, but about one magnetic run in fifty ended in another state."}, "notes": ["The hull is built from a list of measured and predicted phases of these elements, in the same method. Most of those were relaxed by a learned potential and then loosely by DFT, which in a few left the potential's cell as it was.", "In our tests the cohesive energies of 22 transition metals missed by 0.4 eV per atom on average, and a compound carries its elements' errors in proportion.", "The formation energy leaves out zero-point energy, which matters with so much hydrogen.", "An organic compound can lie far above the hull and still keep, since its bonds change only over high barriers.", "The groups are judged by their atoms' distances, and leave out bonds to metals.", "A label such as H1 counts that element's sites, in the structure's order.", "The formation energy is relative to fcc Ag, H₂ molecules, graphite and O₂ molecules.", "Our list of phases has no other structure of this formula, so none was compared.", "r²SCAN+rVV10 puts Cu's and Ag's filled d levels too high, so such a compound's gap is typically 0.6 to 1.1 eV too narrow, and can close."], "values": {"formation_energy_eV_per_atom": -0.141, "energy_above_hull_meV_per_atom": 230, "cohesive_energy_eV_per_atom": 5.4, "band_gap_eV": 2.65, "gap_is_direct": false, "least_direct_gap_eV": 2.67, "density_g_per_cm3": 2.27, "volume_Å3_per_atom": 10.25, "magnetic_order": "none", "covalent_groups_of_non_metals_per_formula_unit": {"C20H12O4": 1}, "dimensions_of_bonding": 2, "is_polar": false, "nearest_neighbours_Å": {"H–C": 1.08, "C–O": 1.26, "C–C": 1.39, "Ag–O": 2.18}, "neighbours": {"Ag": "3 O (1 at 2.18, 1 at 2.23 and 1 at 2.43 Å), 1 Ag at 2.77 Å and 2 C at 2.96 and 2.98 Å [1 more C at 3.07 Å]", "H1, H2, H3, H4, H5 and H6": "1 C at 1.08 Å", "C1 and C4": "2 O at 1.26 Å (125 to 126° apart) and 1 C at 1.49 to 1.50 Å", "C2, C3 and C6": "3 C at 1.39 to 1.50 Å", "C5, C8, C9, C10, C11 and C12": "1 H at 1.08 Å and 2 C at 1.39 to 1.40 Å (C–C–C 119 to 122°)", "C7": "3 C (2 at 1.40 and 1 at 1.48 Å) and 1 Ag at 2.96 Å", "O1": "1 C at 1.26 Å and 2 Ag at 2.23 and 2.43 Å", "O2": "1 C at 1.26 Å and 1 Ag at 2.18 Å (C–O–Ag 117°)"}, "lowest_mixture_of_other_formulas": [{"formula": "C", "share_of_atoms": 0.5}, {"formula": "H2O", "space_group": "R-3", "share_of_atoms": 0.316, "formation_energy_eV_per_atom": -1.067, "structure_is_from": "the Materials Project"}, {"formula": "CH4", "space_group": "I-43m", "share_of_atoms": 0.132, "formation_energy_eV_per_atom": -0.258, "structure_is_from": "the Materials Project"}, {"formula": "Ag", "share_of_atoms": 0.053}], "energy_above_that_mixture_meV_per_atom": 230}, "structure": {"cell": {"a": 16.413, "b": 11.149, "c": 9.262, "beta": 113.12}, "sites": [["Ag", "8f", 0.0132, 0.1447, 0.407], ["H", "8f", 0.1055, 0.4723, 0.9745], ["H", "8f", 0.1354, 0.3714, 0.1798], ["H", "8f", 0.1546, 0.0899, 0.8778], ["H", "8f", 0.1686, 0.4019, 0.6385], ["H", "8f", 0.2274, 0.5025, 0.9006], ["H", "8f", 0.2615, 0.2847, 0.3984], ["C", "4e", 0, 0.381, 0.25], ["C", "4e", 0, 0.5151, 0.25], ["C", "4e", 0, 0.7648, 0.25], ["C", "4e", 0, 0.8988, 0.25], ["C", "8f", 0.0591, 0.4221, 0.8775], ["C", "8f", 0.0621, 0.2971, 0.8788], ["C", "8f", 0.1329, 0.2365, 0.0119], ["C", "8f", 0.1653, 0.2896, 0.1611], ["C", "8f", 0.1737, 0.1306, 0.9926], ["C", "8f", 0.236, 0.24, 0.2854], ["C", "8f", 0.2253, 0.366, 0.7351], ["C", "8f", 0.2423, 0.0791, 0.1183], ["O", "8f", 0.0197, 0.0488, 0.6472], ["O", "8f", 0.0462, 0.3296, 0.3778]], "relaxed_in": "r²SCAN+rVV10", "before_relaxation": {"source": "a measured one from the Crystallography Open Database", "space_group": "C2/c", "cell": {"a": 17.334, "b": 11.149, "c": 9.416, "beta": 114.15}, "sites": [["Ag", "8f", 0.0128, 0.1434, 0.4105], ["H", "8f", 0.1003, 0.4673, 0.9589], ["H", "8f", 0.1322, 0.3509, 0.1756], ["H", "8f", 0.1555, 0.1038, 0.8798], ["H", "8f", 0.1862, 0.4027, 0.6639], ["H", "8f", 0.2368, 0.4886, 0.9114], ["H", "8f", 0.2483, 0.2664, 0.3783], ["C", "4e", 0, 0.3784, 0.25], ["C", "4e", 0, 0.5118, 0.25], ["C", "4e", 0, 0.7617, 0.25], ["C", "4e", 0, 0.8968, 0.25], ["C", "8f", 0.0599, 0.4245, 0.8736], ["C", "8f", 0.0616, 0.2996, 0.8744], ["C", "8f", 0.132, 0.2383, 0.0054], ["C", "8f", 0.16, 0.2838, 0.1557], ["C", "8f", 0.1728, 0.1362, 0.9815], ["C", "8f", 0.2284, 0.232, 0.2772], ["C", "8f", 0.2328, 0.3677, 0.7474], ["C", "8f", 0.2381, 0.0828, 0.1051], ["O", "8f", 0.0159, 0.0513, 0.6466], ["O", "8f", 0.0455, 0.3266, 0.3764]]}}, "measured": ["Measured at 150 K: a = 17.334 Å, b = 11.149 Å, c = 9.416 Å and β = 114.15° (Dickie et al., Inorganic Chemistry, 2006; COD 4300635). The relaxed volume is 6.1% smaller. In the measured cell, the relaxed fractional coordinates put every atom but H within 0.16 Å of its measured place, and every H within 0.31 Å. A measured place of H is often rough, above all where it was found with X-rays, which hardly see H and put it too near the atom that it is bonded to."], "notes_on_the_results": {"notes": ["DFT reaches this structure both by itself and after a learned potential has taken the relaxation's first steps. No distortion of lower symmetry was looked for, except any that an order of spins or orbitals brings, so the crystal may be unstable against one.", "Its volume ends 6% smaller than in the measured structure from which it began. The calculation leaves out thermal and zero-point expansion.", "Through its 3 O, Ag shares an edge with 1 Ag. That count leaves out C.", "The strongest bonds, judged by their lengths, form layers, and the shortest contact between those is H–H at 2.03 Å. Between atoms other than H it is C–C at 3.25 Å.", "No moments survive from a start with parallel spins.", "The band gap is indirect, from the zone-boundary point k = (1, 0, 0) to a point near k = (0, 0.13, 0). The least direct gap lies at Γ. Here k is in the reciprocal axes of the conventional cell."]}, "run_times": {"relaxation_and_ground_state": ["The learned potential PET-MAD, first guess at the structure, which DFT may not use (76 atoms): 65 s on 4 vCPUs (AMD EPYC).", "r²SCAN+rVV10 single point, 2 runs (76 atoms, 12 k-points, spin-polarised): 17 to 18 s each on 16 vCPUs (AMD EPYC).", "r²SCAN+rVV10 relaxation, 5 runs (76 atoms): from 12 s (12 k-points, 2 steps) to 42 s (12 k-points, 13 steps) on 16 vCPUs (AMD EPYC), summing to 1.8 min.", "r²SCAN+rVV10 single point with band energies, 3 runs (76 atoms, 12 k-points): from 9 s (bands at 9 k-points) to 29 s (bands at 58 k-points) on 16 vCPUs (AMD EPYC), summing to 61 s.", "Together these used 59 vCPU-minutes."]}}